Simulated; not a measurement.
{"formula": "Cs4CaNi3F12", "space_group": "R-3m", "property": "Bader charges", "method": {"name": "r²SCAN+U (U = 2.4 eV on Ni), with Bader's analysis of the density", "program": "our DFT code", "known_error": "In our tests on over 100 crystals, our DFT code's and VASP's mean charges of an element differed by 0.01 e in the median, and by about 0.3 e at most, in perchlorates, where our DFT code's match a calculation with all the electrons."}, "notes": ["A Bader charge is not an oxidation state: in a salt it's usually smaller, and in an alloy it also counts how the atoms share the space.", "Our own script averages the atoms' charges, and gives any maximum of the density on a bond between two like atoms of a non-metal or metalloid to those atoms.", "The remaining notes are on the crystal's structure and ground state.", "In our tests on five chlorides and bromides, the gap in r²SCAN with a U was up to 1.5 eV too narrow. We have tested no fluoride, whose gap may be several eV too narrow.", "r²SCAN+U can choose the wrong magnetic order, or give one to a crystal that really has none."], "caution": "The crystal's structure or ground state is in some doubt; see the notes after the results.", "values": {"mean_charges_e": {"Cs": 0.92, "Ca": 1.68, "Ni": 1.46, "F": -0.81}, "mean_basin_volumes_Å3": {"Cs": 31.7, "Ca": 11.6, "Ni": 8.8, "F": 14.3}}, "structure": {"cell": {"a": 6.222, "c": 30.075}, "sites": [["Cs", "6c", 0, 0, 0.1307], ["Cs", "6c", 0, 0, 0.285], ["Ca", "3a", 0, 0, 0], ["Ni", "3b", 0, 0, 0.5], ["Ni", "6c", 0, 0, 0.4102], ["F", "18h", 0.1414, 0.8586, 0.4564], ["F", "18h", 0.1583, 0.8417, 0.6248]], "relaxed_in": "r²SCAN+U (U = 2.4 eV on Ni)", "starting_structure": "a calculated one from the Materials Cloud three-dimensional crystals database, as copied in the data set Massive Atomic Diversity"}, "ground_state": {"method": "r²SCAN+U", "program": "our DFT code", "energy_above_hull_meV_per_atom": 0, "magnetic_order": "ferromagnetic", "kind_of_order_is_decided_in_this_method": false}, "notes_on_the_results": {"notes": ["The remaining notes are on the crystal's structure and ground state.", "The magnetic order is undecided, since the lowest states are too close to rank with confidence."]}, "run_times": {"this_property": ["Our DFT code, r²SCAN+U single point with Bader charges (20 atoms, 200 k-points, spin-polarised): 33 s on 16 vCPUs (AMD EPYC)."]}}